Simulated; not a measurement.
{"formula": "MgTaV2O6", "space_group": "P1", "property": "relaxed structure and formation energy", "method": {"name": "r²SCAN+U (U = 1 eV on V)", "program": "dft", "known_error": "On oxides and halides with a U in our tests, it missed measured formation enthalpies by 0.03 eV per atom and volumes by 1% on average. Its competing phases and elements may have used any of our builds. Put on one zero, their energies agreed within 0.13 meV per atom in nine of ten, but about one magnetic run in fifty ended in another state."}, "notes": ["A learned potential took the relaxation's first steps, and DFT finished it. No distortion of lower symmetry was looked for, except any that an order of spins or orbitals brings, so the crystal may be unstable against one.", "The values with spin–orbit coupling rest on a further run, with no atom moved and the spins started along c. All the others leave it out.", "The hull is built from a list of measured and predicted phases of these elements, in the same method. Most of those were relaxed by a learned potential and then loosely by DFT, which in a few left the potential's cell as it was.", "The energies of the metals with a U, and of O₂, F₂ and Cl₂, each have a shift that is fitted to measured formation enthalpies.", "A label such as V1 counts that element's sites, in the structure's order.", "The formation energy is relative to hcp Mg, bcc Ta, V's fitted energy and O₂'s fitted energy.", "Our list of phases has no other structure of this formula, so none was compared.", "Its gap is called direct or indirect in the zone of the magnetic cell, which is twice as large as the crystal's primitive cell and folds its bands.", "In our tests on oxides, the gap in r²SCAN with a U missed measured ones by 0.5 eV on average, and was about as often too wide as too narrow.", "r²SCAN+U can choose the wrong magnetic order, or give one to a crystal that really has none.", "With a U, an order of the d orbitals can distort a crystal far more than it really does."], "caution": "Some of these results are doubtful; see the notes after them.", "values": {"formation_energy_eV_per_atom": -2.806, "energy_above_hull_meV_per_atom": 32, "band_gap_eV": 0.58, "gap_is_direct": false, "least_direct_gap_eV": 0.63, "density_g_per_cm3": 6.21, "volume_Å3_per_atom": 10.77, "magnetic_order": "antiferromagnetic", "kind_of_order_is_decided_in_this_method": true, "net_moment_μB_per_formula_unit": 0.0, "formation_energy_with_spin_orbit_eV_per_atom": -2.805, "band_gap_with_spin_orbit_eV": 0.57, "dimensions_of_bonding": 3, "is_polar": true, "nearest_neighbours_Å": {"Ta–O": 1.93, "Mg–O": 1.99, "V–O": 2.01}, "neighbours": {"Mg": "6 O at 1.99 to 2.28 Å [MgO₆ octahedron, uneven bonds, angles 79 to 103°]", "Ta": "6 O at 1.93 to 2.09 Å [TaO₆ octahedron, angles 77 to 101°]", "V1": "6 O at 2.06 to 2.16 Å [VO₆ octahedron, angles 83 to 101°]", "V2": "6 O at 2.01 to 2.09 Å [VO₆ octahedron, angles 79 to 99°]", "O1, O2, O4, O5 and O6": "1 Ta at 1.93 to 2.09 Å, 2 V at 2.01 to 2.15 Å and 1 Mg at 1.99 to 2.21 Å", "O3": "1 Ta at 1.95 Å, 2 V at 2.02 and 2.16 Å and 1 Mg at 2.28 Å"}, "shortest_distances_of_other_pairs_Å": {"Ta–V": 2.8, "Mg–V": 2.89, "Mg–Ta": 3.71, "V–V": 3.73}, "lowest_mixture_of_other_formulas": [{"formula": "TaV3O6", "space_group": "R3", "share_of_atoms": 0.455, "formation_energy_eV_per_atom": -2.653, "structure_is_from": "our own calculations"}, {"formula": "Mg4Ta2O9", "space_group": "P-3c1", "share_of_atoms": 0.273, "formation_energy_eV_per_atom": -3.187, "structure_is_from": "the Materials Project"}, {"formula": "MgV2O4", "space_group": "I4_1/a", "share_of_atoms": 0.191, "formation_energy_eV_per_atom": -2.7, "structure_is_from": "the Materials Project"}, {"formula": "Ta2VO6", "space_group": "P4_2/mnm", "share_of_atoms": 0.082, "formation_energy_eV_per_atom": -3.032, "structure_is_from": "the Materials Project"}], "energy_above_that_mixture_meV_per_atom": 32}, "structure": {"cell": {"a": 5.128, "b": 5.149, "c": 5.522, "alpha": 62.7, "beta": 89.69, "gamma": 60.25}, "sites": [["Mg", "1a", 0, 0, 0], ["Ta", "1a", 0.502, 0.9885, 0.5125], ["V", "1a", 0.2045, 0.5867, 0.6146], ["V", "1a", 0.7043, 0.5929, 0.1075], ["O", "1a", 0.121, 0.0919, 0.3179], ["O", "1a", 0.3077, 0.0791, 0.8108], ["O", "1a", 0.4287, 0.455, 0.3192], ["O", "1a", 0.6128, 0.4913, 0.8163], ["O", "1a", 0.7902, 0.785, 0.3194], ["O", "1a", 0.897, 0.7876, 0.8185]], "relaxed_in": "r²SCAN+U (U = 1 eV on V)", "before_relaxation": {"source": "a calculated one from the Alexandria database", "space_group": "R3", "cell": {"a": 5.224, "c": 14.301}, "sites": [["Mg", "3a", 0, 0, 0], ["Ta", "3a", 0, 0, 0.4952], ["V", "3a", 0, 0, 0.2957], ["V", "3a", 0, 0, 0.7939], ["O", "9b", 0.0176, 0.3405, 0.5599], ["O", "9b", 0.0493, 0.6772, 0.0613]]}}, "notes_on_the_results": {"notes": ["The crystal's relaxation began in space group R3 with 10 atoms in the primitive cell, and didn't keep that symmetry.", "Through its 6 O, Mg shares a face with 1 V, edges with 3 V, and corners with 6 Ta and 3 V. Through its 6 O, Ta shares a face with 1 V, edges with 3 V, and corners with 6 Mg and 3 V. Through its 6 O, V1 shares a face with 1 Mg, edges with 3 Ta, and corners with 3 Mg and 6 V (V–O–V 130 to 133°). Through its 6 O, V2 shares a face with 1 Ta, edges with 3 Mg, and corners with 3 Ta and 6 V (V–O–V 130 to 133°).", "Against the structure on which the magnetic orders were first compared, the lowest one's relaxation strains the crystal by up to 1.1%.", "Occupations of the d shells' natural orbitals, out of 1 for each spin, with U = 1 eV on V: V2, majority 0.99, 0.98, 0.27, 0.23, 0.21 and minority 0.22, 0.19, 0.09, 0.07 × 2; V1, majority 0.95, 0.93, 0.86, 0.18, 0.17 and minority 0.15, 0.14, 0.05 × 3.", "The electrons with a U may settle in several states, and this is the lowest that a search found in this cell. The orbitals with a U have less symmetry than the starting structure, and the atoms were free to follow."]}, "run_times": {"relaxation_and_ground_state": ["The learned potential PET-OMat, first guess at the structure, which DFT may not use (10 atoms): 11 s on 4 vCPUs (AMD EPYC).", "r²SCAN+U single point, 11 runs: from 7 s (10 atoms, 5×5×5 k-mesh, light settings) to 30 s (10 atoms, 7×7×7 k-mesh, spin-polarised) on 4 vCPUs (AMD EPYC), summing to 2.7 min.", "r²SCAN+U single point, 10 runs (spin-polarised): from 14 s (10 atoms, 8×8×8 k-mesh) to 72 s (20 atoms, 256 k-points) on 16 vCPUs (AMD EPYC), summing to 4.4 min.", "r²SCAN+U search for the lowest filling of the orbitals, 2 runs (spin-polarised, light settings): 26 s (20 atoms, 18 k-points) and 27 s (10 atoms, 25 k-points) on 4 vCPUs (AMD EPYC).", "r²SCAN+U relaxation, 4 runs (spin-polarised): from 18 s (10 atoms, 196 k-points, 7 steps) to 59 s (20 atoms, 108 k-points, 8 steps) on 16 vCPUs (AMD EPYC), summing to 2.5 min.", "r²SCAN+U single point with band energies, 3 runs (20 atoms, spin-polarised): from 19 s (75 k-points, bands at 16 k-points) to 1.9 min (256 k-points, bands at 305 k-points) on 16 vCPUs (AMD EPYC), summing to 3.0 min.", "r²SCAN+U+SOC single point with band energies (20 atoms, 75 k-points, bands at 16 k-points): 39 s on 16 vCPUs (AMD EPYC).", "Together these used 3.1 vCPU-hours."]}}